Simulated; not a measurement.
{"step": "Al(Me-amd)I* → AlI* + Me-amd*", "abbreviations": {"Me-amd": "N,N'-dimethylacetamidinate, C4H9N2"}, "face": "Ni₂Al₃(10-11)", "about": "Part of a network of reactions for the thermal atomic layer deposition of Ni2Al3 on itself. The slab was cut from the crystal at rev-vdW-DF2's lattice (a = 4.023, c = 4.895 Å), and is 8.5 Å thick, with its lowest 56% of atoms held and Al outermost. In rev-vdW-DF2 it had the lowest surface energy of 27 endings of 9 low-index faces that aren't polar, each in its smallest cell, at chemical potentials midway between those of the film's equilibria with its two neighbouring solids. In rev-vdW-DF2's tests of this slab with Cl, CO and an adatom, a finer k-mesh than the energies' moved an energy of adsorption by up to 0.01 eV (0.9%), a wider cell (where the site was the same) by 0.01 eV (0.9%), and more held layers by 0.04 eV (2.9%), where the percentages are of those energies' mean size.", "method": "Plane-wave PAW DFT in our DFT code. rev-vdW-DF2 made the structures and vibrations, from starts that learned potentials proposed, and r²SCAN+rVV10, optB88-vdW and RPBE are single points on those structures. optB88-vdW is close kin to rev-vdW-DF2, so their agreement shows little, and RPBE has no dispersion, so it binds large fragments too weakly. A star marks what is adsorbed. Each fragment is alone in its cell on a clean face, where a film that grows is crowded and rough. Energies are electronic, with no zero-point energy unless they say so. The slab is Al60Ni30, with its lowest 50 atoms held, in a cell of 1.21 nm² by 27.5 Å, with a dipole correction. Its k-mesh is 2×2 shifted for structures and 3×3 for energies, which are extrapolated from a Gaussian smearing of 0.2 eV. Each energy had a search for lower electronic states. rev-vdW-DF2's also tested for a magnet, and the other methods have spin only where it found one. Wavenumbers are with the slab held still, so by the reduced mass the stretch of a bond to one of its atoms is too low, by up to about half where that atom is much the lighter. Reactants and products are each at their lowest found, and apart, from runs that aren't among those timed here. Atoms count as bonded within 1.22 times the sum of their covalent radii plus 0.1 Å, and hollows of different stacking aren't told apart.", "search": "The learned potential PET-MAD began 32 scans, and refined the lowest, which it also tried at 24 other places. Another learned potential climbed from 32 copies of the lowest tops. DFT tried 2 of the lowest paths, and a lower one may exist. Moves between sites and conformers are taken to be faster than the step. One calculator jumped between all these structures, which is the likely cause of any warning on its trajectory's energy.", "known_errors": ["Against 15 barriers of small molecules on Ru, Rh, Ir and NiAl, derived from measurements (three are those of functionals that match molecular beams, one of them RPBE), the mean absolute error was 0.41 eV (46% of the mean size) in rev-vdW-DF2, 0.50 (55%) in r²SCAN+rVV10, 0.35 (39%) in optB88-vdW and 0.16 (18%) in RPBE. On average rev-vdW-DF2 put the 7 from the gas 0.56 eV (77%) too low, the 5 splittings on the surface 0.29 eV (31%) too low and the 3 recombinations 0.28 eV (22%) too high. In rev-vdW-DF2, 29 differences between them of over 0.2 eV (0.87 on average) were 58% off, and 86% had the right sign. So rev-vdW-DF2 missed our pass mark (0.2 eV and 25%, with differences under 50% off and 85% right in sign). RPBE met it. Trends between faces are barely tested. No measured case had a halogen, a precursor or a large ligand, or was on Mo or a silicide.", "In all 26 whole reactions that were checked against tabulated enthalpies (of metal halides, carbonyls and RuO₄), all four methods put the way from the gaseous precursor to the film too far uphill, by a mean 1.6 to 1.9 eV a molecule (47% to 57% of the mean size). Their spread doesn't show this error, and how it's shared among the steps is unknown.", "A random 162 steps were searched again on PET-MAD alone, about three times as hard and from another seed. In rev-vdW-DF2 its top was over 0.1 eV lower (about 14% of a typical barrier) in 24, and that much higher in 11. Only 10 of the lower ones were converged saddles that lead to the products, and those were at most 0.5 eV lower.", "As a test of the program alone, VASP made r²SCAN+rVV10 single points on the same structures for 1099 steps of smaller fragments without spin. Its barriers differed from our DFT code's by a mean 0.004 eV (0.6% of their mean size), and by at most 0.03."], "outcome": "The top is a saddle that was converged on DFT's forces, with a negative curvature along its mode. DFT relaxations from its two sides gave the structures before and after it. Those could stop at 0.05 eV/Å, so either may be a shelf and no true minimum.", "top_above_the_reactants_eV": {"rev-vdW-DF2": 0.73, "r²SCAN+rVV10": 0.84, "optB88-vdW": 0.78, "RPBE": 0.5, "range": "0.34 eV, 48% of their mean size (0.11 eV without RPBE)"}, "reaction_energy_eV": {"rev-vdW-DF2": 0.05, "r²SCAN+rVV10": 0.05, "optB88-vdW": 0.11, "RPBE": -0.58, "range": "0.69 eV, 349% of their mean size (0.06 eV without RPBE)", "signs": "differ, but only by RPBE's"}, "rates": {"about": "By transition-state theory, at kT/h over the highest in free energy of the top and the two sides, with no tunnelling, diffusion or count of equivalent paths. Where two fragments meet, a constant is per site, and is to be multiplied by both coverages. The adsorbate's atoms vibrate harmonically on a rigid slab, with imaginary modes and those under 50 cm⁻¹ raised to that, which understates the entropy of what is loosely bound.", "°C": [200, 300, 400], "forward": {"rev-vdW-DF2_zero_point_change_to_the_top_eV": 0.01, "rev-vdW-DF2_prefactor_over_the_top_at_300_°C_per_s": "6.2e+13", "log10_rate_constant_per_s": {"rev-vdW-DF2": [5.8, 7.3, 8.3], "r²SCAN+rVV10": [4.7, 6.3, 7.5], "optB88-vdW": [5.3, 6.9, 7.9], "RPBE": [8.2, 9.3, 10.0], "range": [3.5, 3.0, 2.5], "range_without_RPBE": [1.1, 1.0, 0.8]}}, "backward": {"rev-vdW-DF2_zero_point_change_to_the_top_eV": -0.01, "rev-vdW-DF2_prefactor_over_the_top_at_300_°C_per_s": "1.2e+12", "log10_rate_constant_per_s": {"rev-vdW-DF2": [4.8, 6.1, 7.0], "r²SCAN+rVV10": [3.8, 5.2, 6.2], "optB88-vdW": [5.1, 6.3, 7.2], "RPBE": [0.6, 2.6, 4.0], "range": [4.5, 3.7, 3.2], "range_without_RPBE": [1.3, 1.1, 1.0]}}}, "in_rev-vdW-DF2": {"apart": {"Al(Me-amd)I*": "Al to 3 Al; N to 1 Al (×2); C to 1 Al", "AlI*": "Al to 4 Al", "Me-amd*": "N to 1 Al (×2)"}, "along_the_path": {"before": {"eV_against_the_top_on_the_structures_mesh": -0.08, "parting_Al1–N12_Å": 2.11, "bonded": "Al to 2 Al; N to 1 Al (×2)"}, "top": {"eV_against_the_top_on_the_structures_mesh": 0.0, "parting_Al1–N12_Å": 2.63, "bonded": "Al to 2 Al; N to 1 Al (×2)"}, "after": {"eV_against_the_top_on_the_structures_mesh": -0.73, "parting_Al1–N12_Å": 4.26, "bonded": "Al to 4 Al; N to 1 Al (×2)"}}, "at_the_top": {"bonds_to_the_slab_Å": {"Al1–Al(s)": [2.5, 2.58], "N6–Al(s)": [1.98], "N12–Al(s)": [2.0]}, "own_bonds_Å": {"C2–N6": 1.47, "N6–C7": 1.33, "C7–C8": 1.5, "C7–N12": 1.36, "N12–C13": 1.48, "Al1–I17": 2.57}, "bader_charge_e": -1.4, "bader_charges_e": {"Al1": 0.33, "C2": 0.32, "N6": -1.36, "C7": 0.97, "C8": 0.01, "N12": -1.38, "C13": 0.29, "I17": -0.73}, "work_function_eV": {"clean": 3.87, "with_it": 3.77}, "largest_move_of_a_slab_atom_Å": 0.4, "wavenumbers_cm-1": "106i 20 29 73 85 93 104 115 132 184 192 224 233 247 270 311 355 380 429 519 552 609 812 951 1001 1021 1078 1090 1105 1128 1138 1334 1351 1377 1402 1411 1431 1434 1437 1447 1462 1498 2903 2911 2942 2969 2981 2996 3003 3027 3064", "structure_Å": "Al1 0.00 0.00 2.13; C2 -4.09 1.45 2.87; H3 -4.07 2.40 2.32; H4 -5.15 1.17 3.00; H5 -3.65 1.64 3.86; N6 -3.33 0.45 2.12; C7 -2.99 -0.68 2.76; C8 -3.53 -0.98 4.13; H9 -2.82 -0.63 4.90; H10 -4.49 -0.48 4.30; H11 -3.68 -2.06 4.26; N12 -2.13 -1.55 2.17; C13 -1.68 -2.70 2.97; H14 -1.36 -2.39 3.98; H15 -0.81 -3.15 2.47; H16 -2.47 -3.48 3.05; I17 0.28 0.31 4.66; Al(s) -0.32 1.52 0.07; Al(s) 0.63 -1.31 0.08; Al(s) -2.94 0.81 0.21; Al(s) -2.23 -1.96 0.21"}}, "run_times": ["a search for a fragment's poses with the learned potential PET-MAD (107 atoms): 1,629 s on 16 vCPUs (Intel Xeon).", "a search for a step's saddles with the learned potential PET-MAD (107 atoms): 1,436 s on 16 vCPUs (Intel Xeon).", "rev-vdW-DF2 search for a saddle and its ends in our DFT code, with the learned potential PET-MAD choosing the steps (107 atoms): 1,431 s on 16 vCPUs (Intel Xeon).", "rev-vdW-DF2 relaxation of a slab in our DFT code (90 atoms): 31 s on 16 vCPUs (AMD EPYC).", "rev-vdW-DF2 single point on a slab in our DFT code, with a search for lower electronic states, 3 runs (90 to 107 atoms): 22 to 587 s each on 16 vCPUs (AMD EPYC, Intel Xeon).", "r²SCAN+rVV10 single point on a slab in our DFT code, with a search for lower electronic states, 2 runs (90 to 107 atoms): 209 to 214 s each on 16 vCPUs (Intel Xeon).", "optB88-vdW single point on a slab in our DFT code, with a search for lower electronic states, 2 runs (90 to 107 atoms): 123 to 173 s each on 16 vCPUs (Intel Xeon).", "RPBE single point on a slab in our DFT code, with a search for lower electronic states, 2 runs (90 to 107 atoms): 59 to 205 s each on 16 vCPUs (Intel Xeon).", "searches for saddles and their ends with a learned potential, and not DFT (107 atoms): 34 s on one shared H100.", "rev-vdW-DF2 force constants of an adsorbate by finite differences in our DFT code, 3 runs (107 atoms): 560 to 1,064 s each on 16 vCPUs (AMD EPYC, Intel Xeon)."]}